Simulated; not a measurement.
{"formula": "HfTi3C4", "space_group": "Pm-3m", "property": "electric field gradients and quadrupole couplings", "method": {"name": "r²SCAN", "program": "dft", "known_error": "In our tests on 74 crystals, 83 quadrupole couplings of various elements lay typically 10% from the measured ones, and within 25% four times in five, though small ones can be far off."}, "notes": ["The gradients are for atoms at rest. Vzz is the tensor's principal value of largest size. A coupling is the size of eQVzz/h, for the isotope's tabulated quadrupole moment Q (Stone, IAEA, INDC(NDS)-0833, 2021). A site's number counts its element's sites in the structure's order.", "Spin–orbit coupling is left out, which can move the gradients at and beside Hf. In our tests it moved some heavy elements' by next to nothing, and Bi's in Bi₂Se₃ by over half."], "values": {"sites": {"Hf": {"Vzz_1e21_V_per_m2": 0.0}, "Ti": {"Vzz_1e21_V_per_m2": 0.87, "asymmetry": 0.0, "Vzz_axis": "along ⟨100⟩ (towards a neighbouring C)", "isotope": "49Ti", "quadrupole_coupling_size_MHz": 5.18, "highest_NQR_line_MHz": 1.11}, "C1": {"Vzz_1e21_V_per_m2": 0.0}, "C2": {"Vzz_1e21_V_per_m2": -0.48, "asymmetry": 0.0}}}, "structure": {"cell": {"a": 4.419}, "sites": [["Hf", "1a", 0, 0, 0], ["Ti", "3c", 0, 0.5, 0.5], ["C", "1b", 0.5, 0.5, 0.5], ["C", "3d", 0.5, 0, 0]], "relaxed_in": "r²SCAN", "starting_structure": "a calculated one from the Alexandria database"}, "ground_state": {"method": "r²SCAN", "program": "dft", "energy_above_hull_meV_per_atom": 54, "magnetic_order": "none"}, "notes_on_the_results": {"notes": ["Among the atoms of Ti, Vzz lies along 3 different directions.", "At C2, a coarser mesh of k-points may change the gradient by up to a quarter, or by 0.04 × 10²¹ V/m² where it is small."]}, "run_times": {"this_property": ["r²SCAN single point with electric field gradients, 2 runs (8 atoms): 10 s (4,394 k-points) and 10 s (2,000 k-points) on 4 vCPUs (AMD EPYC)."]}}